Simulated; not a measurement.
{"formula": "Sc4RuInGa2", "space_group": "R-3m", "property": "plasma frequency and Fermi velocity", "method": {"name": "r²SCAN", "program": "The DFT code and BoltzTraP2 26.3.1", "known_error": "In our tests on 28 metals, its plasma frequencies missed the measured ones by 13% in the median and were mostly too high, most of all in the magnets Fe and FeSn, at 1.7 and 2.6 times the measured."}, "notes": ["BoltzTraP2 interpolated the bands from 396 irreducible k-points. The sums over the Fermi surface are at 300 K, without spin–orbit coupling. The plasma frequency is Drude's, unscreened. All electrons are taken to have one mean free path λ, which isn't calculated. Correlations that make electrons heavier are left out."], "structure": {"cell": {"a": 4.752, "c": 23.169}, "sites": [["Sc", "6c", 0, 0, 0.1174], ["Sc", "6c", 0, 0, 0.3702], ["Ru", "3a", 0, 0, 0], ["In", "3b", 0, 0, 0.5], ["Ga", "6c", 0, 0, 0.2499]], "relaxed_in": "r²SCAN", "starting_structure": "a calculated one from the Alexandria database"}, "values": {"plasma_frequency_eV": 3.08, "rms_fermi_velocity_1e5_m_per_s": 4.2, "resistivity_times_mean_free_path_1e-16_ohm_m2": 22.6, "lowest_plasma_frequency_eV": 3.03, "highest_plasma_frequency_eV": 3.16, "resistivity_times_mean_free_path_along_best_axis_1e-16_ohm_m2": 21.9, "resistivity_times_mean_free_path_along_worst_axis_1e-16_ohm_m2": 23.1}, "ground_state": {"method": "r²SCAN", "program": "dft", "energy_above_hull_meV_per_atom": 57, "magnetic_order": "none"}, "notes_on_the_results": {"notes": ["The plasma frequency is 3.03 eV in the ab plane and 3.16 along c, with a root mean square of 3.08. On their own k-mesh, these sums have 0.39 states per eV and atom at the Fermi level.", "The resistivity times λ is 23.1 × 10⁻¹⁶ Ω m² in the ab plane and 21.9 along c, with a harmonic mean of 22.6."]}, "run_times": {"this_property": ["r²SCAN single point with band energies, 2 runs (8 atoms, 320 k-points): 11 s (bands at 58 k-points) and 19 s (bands at 144 k-points) on 4 vCPUs (AMD EPYC).", "r²SCAN single point with band energies, 3 runs (8 atoms, 320 k-points): from 11 s (bands at 396 k-points) to 14 s (bands at 320 k-points) on 16 vCPUs (AMD EPYC), summing to 38 s.", "BoltzTraP2, band interpolation and Boltzmann transport, 3 runs (8 atoms, 4 bands): from 3 s (58 irreducible k-points) to 3 s (396 irreducible k-points) on 4 vCPUs (Intel Xeon), summing to 9 s.", "Together these used 13 vCPU-minutes."]}}